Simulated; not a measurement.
{"formula": "Rb4LiMn3Br12", "space_group": "Im-3m", "property": "plasma frequency and Fermi velocity", "method": {"name": "r²SCAN+U+rVV10 (U = 1.7 eV on Mn)", "program": "The DFT code and BoltzTraP2 26.3.1", "known_error": "In our tests on 28 metals, its plasma frequencies missed the measured ones by 13% in the median and were mostly too high, most of all in the magnets Fe and FeSn, at 1.7 and 2.6 times the measured."}, "notes": ["BoltzTraP2 interpolated the bands from 47 irreducible k-points. The sums over the Fermi surface are at 300 K, without spin–orbit coupling. The plasma frequency is Drude's, unscreened. All electrons are taken to have one mean free path λ, which isn't calculated. Correlations that make electrons heavier are left out.", "These figures depend on the U, and this method can leave a real Mott insulator metallic.", "These are the figures of the magnetic order that is given, and can change much with that order.", "The remaining notes are on the crystal's structure and ground state.", "r²SCAN+U+rVV10 can choose the wrong magnetic order, or give one to a crystal that really has none."], "caution": "The crystal's structure or ground state is in some doubt; see the notes after the results.", "values": {"plasma_frequency_eV": 1.23, "rms_fermi_velocity_1e5_m_per_s": 2.73, "resistivity_times_mean_free_path_1e-16_ohm_m2": 95.4, "spin_polarisation_of_current_percent": 100}, "structure": {"cell": {"a": 10.57}, "sites": [["Rb", "8c", 0.25, 0.25, 0.25], ["Li", "2a", 0, 0, 0], ["Mn", "6b", 0, 0.5, 0.5], ["Br", "12d", 0.25, 0, 0.5], ["Br", "12e", 0.2562, 0, 0]], "relaxed_in": "r²SCAN+U+rVV10 (U = 1.7 eV on Mn)", "starting_structure": "a calculated one from the Alexandria database"}, "ground_state": {"method": "r²SCAN+U+rVV10", "program": "dft", "energy_above_hull_meV_per_atom": 22, "magnetic_order": "ferromagnetic"}, "notes_on_the_results": {"notes": ["The mean plasma frequency is 1.23 eV for the majority spin and 0.00 eV for the minority spin, which add in squares. In these sums the two spins have 0.23 and 0.00 states per eV and atom. With one relaxation time, the current's spin polarisation is 100%, in favour of the majority spin.", "The remaining notes are on the crystal's structure and ground state.", "The ground state's Fermi level lies about 0.3 eV below a gap of about 2.9 eV, with 1 hole between them for every 20 atoms. A functional without exact exchange, or a high symmetry, can spread out a carrier that the real crystal traps.", "The crystal comes out as a metal with its U, which suits insulators: a U favours moments, and an order of charges or orbitals that would open a gap can be missed."]}, "run_times": {"this_property": ["r²SCAN+U+rVV10 single point with band energies, 5 runs (20 atoms, 256 k-points, spin-polarised): from 17 s (bands at 10 k-points) to 3.2 min (bands at 320 k-points) on 16 vCPUs, summing to 6.4 min.", "BoltzTraP2, band interpolation and Boltzmann transport, 3 runs (20 atoms): from 2 s (4 bands, 20 irreducible k-points) to 3 s (8 bands, 47 irreducible k-points) on 4 vCPUs (AMD EPYC), summing to 8 s.", "Together these used 1.7 vCPU-hours."]}}